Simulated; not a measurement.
{"formula": "Na2SiO3", "space_group": "Cmc2_1", "property": "relaxed structure and ground state", "method": {"name": "optB88-vdW", "program": "VASP 6.6.1", "in_general": "The crystal is relaxed with density functional theory in VASP, a plane-wave PAW code, using optB88-vdW, a nonlocal van der Waals functional, with spin. DFT starts from a learned potential's guess (PET-MAD or PET-OMat) where that lies near the starting structure, and from the starting structure too where the guess goes far. A few collinear magnetic orders are tried wherever a moment survives, and the relaxation keeps the starting symmetry unless such an order lowers it. All this is at 0 K, for perfectly ordered crystals, without zero-point energy, spin–orbit coupling or a Hubbard U. VASP gives the energies, forces and stresses, and our own optimiser moves the atoms and the cell, with the stress corrected for the finite cutoff."}, "values": {"volume_Å3_per_atom": 12.93, "density_g_per_cm3": 2.61, "formation_energy_eV_per_atom": -2.541, "band_gap_eV": 3.99, "least_direct_gap_eV": 4.29, "magnetic_order": "none"}, "structure": {"cell": {"a": 10.555, "b": 6.089, "c": 4.83}, "sites": [["Na", "8b", 0.1655, 0.1615, 0], ["Si", "4a", 0, 0.3413, 0.4629], ["O", "4a", 0, 0.4123, 0.1227], ["O", "8b", 0.1305, 0.211, 0.5198]], "relaxed_in": "optB88-vdW", "starting_structure": "a measured one from the Crystallography Open Database", "before_relaxation": {"space_group": "Cmc2_1", "cell": {"a": 10.43, "b": 6.02, "c": 4.81}, "sites": [["Na", "8b", 0.166, 0.161, 0], ["Si", "4a", 0, 0.334, 0.437], ["O", "4a", 0, 0.423, 0.105], ["O", "8b", 0.13, 0.214, 0.5]]}}, "measured": ["Measured at an unlisted temperature: a = 10.430 Å, b = 6.020 Å and c = 4.810 Å (Grund and Pizy, Acta Crystallographica 5, 837, 1952; COD 2310858). The relaxed volume is 2.8% larger. In the measured cell, the relaxed fractional coordinates put every atom within 0.08 Å of its measured place."], "notes_on_the_results": {"notes": ["Relaxed Na₂SiO₃: space group Cmc2_1, 12 atoms in the primitive cell, 12.93 Å³ per atom, 2.61 g/cm³", "Neighbours: Na has 5 O at 2.29 to 2.56 Å [distorted NaO₅ trigonal bipyramid]. Si has 4 O (2 at 1.61, 1 at 1.69 and 1 at 1.70 Å) [SiO₄ tetrahedron, angles 102 to 117°]. O1 has 2 Si at 1.69 and 1.70 Å (132° apart) and 2 Na at 2.39 Å. O2 has 1 Si at 1.61 Å and 4 Na at 2.29 to 2.56 Å. The shortest Na–Si distance is 3.04 Å, Si–Si 3.09 Å and Na–Na 3.11 Å.", "Formation energy: −2.541 eV per atom, from bcc Na (space group Im-3m), Si (space group Fd-3m) and O₂ molecules.", "Magnetism: no moments survive from a start with parallel spins.", "Band gap (optB88-vdW): 3.99 eV, indirect, from the zone-boundary point k = (0, 0, 0.5) to Γ. The least direct gap is 4.29 eV, at Γ. Here k is in the reciprocal axes of the conventional cell."]}, "run_times": {"this_calculation": ["VASP, optB88-vdW single point, 2 runs (12 atoms): 41 s (36 k-points, spin-polarised, light settings) and 48 s (120 k-points) on 16 vCPUs (AMD EPYC).", "The learned potential PET-OMat, finite-difference Hessian to precondition DFT's relaxation (12 atoms): 16 s on 4 vCPUs (AMD EPYC).", "VASP, optB88-vdW relaxation (12 atoms, 36 k-points, 3 steps): 80 s on 16 vCPUs (Intel Xeon).", "VASP, optB88-vdW single point with band energies (12 atoms, 72 k-points, bands at 100 k-points): 81 s on 16 vCPUs (AMD EPYC).", "Together these used 68 vCPU-minutes."]}}